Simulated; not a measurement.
{"formula": "Cs3SnCl6", "space_group": "P2_1/c", "property": "Mössbauer parameters", "of": {"nucleus": "119Sn"}, "method": {"name": "r²SCAN+rVV10", "program": "dft", "known_error": "In our tests its isomer shifts missed 27 measured ones by 0.12 mm/s on average, and its splittings were typically a quarter off, and too large for tin(II)."}, "notes": ["The parameters are for atoms at rest. Velocities are for the γ ray of 23.87 keV. The splitting has the sign of eQVzz, for the excited level's tabulated quadrupole moment Q of −132 mb (Stone, IAEA, INDC(NDS)-0833, 2021).", "The hyperfine field rests on the calculated magnetic order, leaves out its orbital and dipolar parts, and isn't given as a value. At Sb in Pd₂MnSb it was 15% too large (Phys. Rev. C 13, OSTI 7362589).", "The isomer shift is against CaSnO₃ or SnO₂, from the density at the nucleus by a straight line that is fitted to the measured shifts of 27 sites. How well it ranks similar crystals hasn't been tested.", "Spin–orbit coupling is left out, which can move the gradients at and beside Sn. In our tests it moved some heavy elements' by next to nothing, and Bi's in Bi₂Se₃ by over half.", "The gradients are those of the magnetic state, whose order, uneven filling of the orbitals or slight distortion can give a site a gradient or an asymmetry that the structure's symmetry forbids.", "The remaining notes are on the crystal's structure and ground state.", "r²SCAN+rVV10 can choose the wrong magnetic order, or give one to a crystal that really has none."], "caution": "The crystal's structure or ground state is in some doubt; see the notes after the results.", "structure": {"cell": {"a": 7.616, "b": 8.48, "c": 13.768, "beta": 124.53}, "sites": [["Cs", "2a", 0, 0, 0], ["Cs", "4e", 0.2858, 0.0798, 0.7526], ["Sn", "2d", 0.5, 0, 0.5], ["Cl", "4e", 0.1802, 0.0352, 0.2808], ["Cl", "4e", 0.2535, 0.6574, 0.0417], ["Cl", "4e", 0.4051, 0.2315, 0.0559]], "relaxed_in": "r²SCAN+rVV10", "starting_structure": "a calculated one from the Alexandria database"}, "values": {"sites": {"Sn": {"isomer_shift_mm_per_s": 2.72, "quadrupole_splitting_mm_per_s": -0.1, "Vzz_1e21_V_per_m2": 1.2, "asymmetry": 0.15, "Vzz_axis": "at 86° to its shortest bond (to Cl)", "contact_hyperfine_field_T": null}}}, "ground_state": {"method": "r²SCAN+rVV10", "program": "dft", "energy_above_hull_meV_per_atom": 99, "magnetic_order": "antiferromagnetic"}, "notes_on_the_results": {"notes": ["At Sn the calculation gives a contact hyperfine field of size 715.6 T.", "By Löwdin's projections, Sn's valence shell holds 1.51 s and 1.56 p electrons, of which the p orbital along the axis of Vzz holds 0.52 electrons, and the two across it 0.52 each on average. These counts move charge from anions to cations, so they compare only between sites with like neighbours, and to about 0.03 electron. In our tests an imbalance of under 0.2 electron followed the gradient poorly. In a few test crystals an s electron was worth about +3.6 mm/s of shift, and a p electron −0.4.", "The remaining notes are on the crystal's structure and ground state.", "In r²SCAN+rVV10, a gap as narrow as this crystal's is often half the real one, or less.", "By the formula's charges, its Sn has a partly filled s shell, so in the real crystal those ions may split into two valences, and have no moments. In our tests the lowest forms of BaBiO₃, SrBiO₃ and BiO₂ had two Bi sites and no moments."]}, "run_times": {"this_property": ["r²SCAN+rVV10 single point with electric field gradients (40 atoms, 32 k-points, spin-polarised): 2.1 min on 16 vCPUs (Intel Xeon).", "r²SCAN+rVV10 single point (40 atoms, 32 k-points, spin-polarised): 1.9 min on 16 vCPUs (Intel Xeon).", "Together these used 63 vCPU-minutes."]}}